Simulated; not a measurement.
{"formula": "Fe3Rh3Ir2", "space_group": "Pmmm", "property": "a calculation that gave no result", "of": {"calculation": "magnetocrystalline anisotropy", "settings": {"functional": "r2SCAN", "self-consistent": false}}, "method": {"name": "magnetocrystalline anisotropy, for the crystal as relaxed in r²SCAN", "program": "dft"}, "notes": ["The remaining notes are on the crystal's structure and ground state.", "r²SCAN puts the magnetic metals Cr, Fe and Co too low in energy beside many of their compounds, so one that has been made can seem unstable, most of all where that element is among its competing phases.", "r²SCAN can give a metal moments that are too large, or that the real one lacks, and can choose the wrong order."], "structure": {"cell": {"a": 3.866, "b": 3.878, "c": 7.153}, "sites": [["Fe", "1a", 0, 0, 0], ["Fe", "1c", 0, 0, 0.5], ["Fe", "1f", 0.5, 0.5, 0], ["Rh", "1h", 0.5, 0.5, 0.5], ["Rh", "2r", 0, 0.5, 0.2412], ["Ir", "2s", 0.5, 0, 0.2411]], "relaxed_in": "r²SCAN", "starting_structure": "a calculated one from the Alexandria database"}, "ground_state": {"method": "r²SCAN", "program": "dft", "energy_above_hull_meV_per_atom": 71, "magnetic_order": "antiferromagnetic"}, "notes_on_the_results": {"notes": ["The anisotropy is not settled, since the spins' response to spin–orbit coupling comes out unstable. An unstable response may be the method's fault, or the calculated collinear order may be no minimum."]}, "run_times": {"this_calculation": ["r²SCAN single point with force-theorem magnetic anisotropy, stopped by an error, 3 runs (16 atoms, 192 k-points, spin-polarised): 1.8 to 14 min each on 16 vCPUs, summing to 18 min."]}}